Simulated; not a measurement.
{"formula": "NiAuZn2", "space_group": "I4/mmm", "property": "orbital make-up of the electronic states", "method": {"name": "r²SCAN, with Löwdin's projections of the states", "program": "our DFT code", "known_error": "In our tests on 61 crystals, our DFT code and VASP agreed within 0.05 eV on a centre and 1 point on a share nine times in ten, but another choice of orbitals often changes a share by 10 to 60% of itself, and typically moves a centre by 0.1 eV, or by 0.3 for an early metal's d and 0.7 for a metal's p."}, "notes": ["Our DFT code projects the states on free atoms' orbitals, made orthogonal by Löwdin's method, and our own script averages over energy, so counts and shares are approximate.", "A shell's centre is the mean energy of the middle 80% of its filled states, over all its element's atoms, and its marks are the means around their 10% and 90% points. Its count includes its share of the bonds, so a formally empty shell has one too.", "In our tests against measurement (in arXiv:1505.05245 and arXiv:2007.11150), r²SCAN put the d states of Zn and Cd 1.6 to 3.2 eV too high.", "Energies are from the Fermi level, and states are counted down to −12 eV, or −17 for Zn 3d. A shell may have gaps between its marks, so its centre is a mean and needn't be a level. Weight in a distant band can pull a mark far out, and the centre too.", "Densities of states are of both spins, and are converged to about 5%, except beside narrow peaks and in dips. Those at the Fermi level are averaged over about 0.1 eV, so beside a steep edge they take in its tail.", "These states are calculated without spin–orbit coupling, which would split Au 5d."], "caution": "Some of these results are doubtful; see the notes after them.", "structure": {"cell": {"a": 3.832, "c": 7.389}, "sites": [["Ni", "2a", 0, 0, 0], ["Au", "2b", 0, 0, 0.5], ["Zn", "4d", 0, 0.5, 0.25]], "relaxed_in": "r²SCAN", "starting_structure": "a calculated one from the Alexandria database"}, "values": {"filled_shells": {"Ni 3d": {"electrons_per_atom": 9.1, "centre_eV": -1.66, "lower_mark_eV": -3.2, "upper_mark_eV": -1.0}, "Au 5d": {"electrons_per_atom": 9.7, "centre_eV": -5.68, "lower_mark_eV": -7.7, "upper_mark_eV": -3.9}, "Zn 3d": {"electrons_per_atom": 10.0, "centre_eV": -7.88, "lower_mark_eV": -8.4, "upper_mark_eV": -6.8}}, "states_at_the_fermi_level_per_eV_per_atom": 0.32, "mean_states_per_eV_per_atom_in_ranges_from_the_fermi_level": {"−1.5 to 0 eV": 0.65, "−0.3 to 0 eV": 0.27, "0 to 0.3 eV": 0.42, "0 to 1.5 eV": 0.31}, "shares_at_the_fermi_level_percent": {"Ni 3d": 39, "Au 5d": 6, "Zn 3d": 1, "the rest": 54}, "states_at_the_fermi_level_per_eV_per_atom_of_its_element": {"Ni 3d": 0.5, "Au 5d": 0.074, "Zn 3d": 0.006}}, "ground_state": {"method": "r²SCAN", "program": "our DFT code", "energy_above_hull_meV_per_atom": 36, "magnetic_order": "none"}, "notes_on_the_results": {"notes": ["Within 1.5 eV of the Fermi level the density of states, per eV and atom and averaged over about 0.1 eV, is highest (3.33) at the lower end of that range. Within 1.5 eV of the Fermi level it is lowest (0.17) at the upper end of that range.", "The rest of the states lies in shells that aren't named, such as most elements' outer s, or in no orbital, as between the atoms. At the Fermi level it is so large that the named shells are a poor description. Most metals' empty p shells aren't projected on, so their neighbours' counts and shares take in part of that weight."]}, "run_times": {"this_property": ["Our DFT code, r²SCAN single point with density of states (4 atoms, 10×10×10 k-mesh, 19×19×19 k-mesh for the density of states): 20 s on 4 vCPUs (AMD EPYC)."]}}